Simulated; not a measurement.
{"formula": "Hf7TiO16", "space_group": "P1", "property": "point defect", "of": {"defect": "Hf on Ti's site"}, "method": {"name": "r²SCAN supercell at one k-point, searched from several starting structures in PBEsol, corrected for its size, and set against HSE06's band edges", "program": "VASP 6.6.1, with our DFT code for the band edges and the permittivity, and pydefect 0.10.1 for the correction", "known_error": "This sort of defect wasn't checked systematically, but donors' levels deeper than 0.1 eV were 0.4 eV from measured ones on average, and anion vacancies' 0.6 eV; formation energies were 0.5 eV off for Schottky and Frenkel pairs, nearly all in halides, and a like calculation of neutral oxygen vacancies was 0.8 eV off."}, "notes": ["Charges from +2 to −2 were calculated, in a supercell of 96 atoms whose images lie 10.1 Å apart. There, at one mean-value k-point, away from Γ, VASP relaxed 15 defect structures with PBEsol, and then, with r²SCAN, the best at each charge that the defect held. A relaxation stops, often at its first step in the second functional, once it is predicted to gain under 4 meV more in the first or 8 meV in the second, and that gain is counted. One that runs out of steps may have up to 50 meV left. The size correction (after Kumagai and Oba) uses a static permittivity of 22 to 30 by axis.", "An electron that might trap itself beside it wasn't sought. Only the nearest neighbours are listed, so longer bonds may be left out.", "The remaining notes are on the crystal's structure and ground state.", "In a wide-gap oxide of Ti, V, Nb, Ta, Mo or W, the gap in r²SCAN is typically 0 to 15% below the measured edge of absorption, by our tests."], "caution": "Some of these results are doubtful; see the notes after them.", "structure": {"cell": {"a": 7.06, "b": 7.124, "c": 7.235, "alpha": 118.87, "beta": 119.17, "gamma": 90.49}, "sites": [["Hf", "1a", 0, 0, 0], ["Hf", "1a", 0.0075, 0.5163, 0.0634], ["Hf", "1a", 0.0269, 0.5351, 0.5632], ["Hf", "1a", 0.4781, 0.4805, 0.4979], ["Hf", "1a", 0.4913, 0.5043, 0.9958], ["Hf", "1a", 0.5164, 0.0303, 0.5565], ["Hf", "1a", 0.9709, 0.9864, 0.4948], ["Ti", "1a", 0.5167, 0.0335, 0.071], ["O", "1a", 0.0901, 0.3517, 0.2545], ["O", "1a", 0.1578, 0.5201, 0.8902], ["O", "1a", 0.1704, 0.915, 0.8098], ["O", "1a", 0.2937, 0.1664, 0.6597], ["O", "1a", 0.3516, 0.706, 0.3921], ["O", "1a", 0.3646, 0.1249, 0.3001], ["O", "1a", 0.3793, 0.6273, 0.7487], ["O", "1a", 0.4819, 0.3355, 0.1593], ["O", "1a", 0.5891, 0.8594, 0.2433], ["O", "1a", 0.6491, 0.0246, 0.9026], ["O", "1a", 0.6568, 0.4096, 0.7998], ["O", "1a", 0.8001, 0.6686, 0.6678], ["O", "1a", 0.8363, 0.2129, 0.3938], ["O", "1a", 0.8638, 0.6293, 0.3029], ["O", "1a", 0.8755, 0.1294, 0.7555], ["O", "1a", 0.9851, 0.8443, 0.1669]], "relaxed_in": "r²SCAN", "starting_structure": "an ordered model of a disordered alloy, made by putting other elements into a structure from the Materials Project or the Crystallography Open Database and relaxing it with the learned potential PET-OMat"}, "values": {"stable_charges": null, "transition_levels": null}, "ground_state": {"method": "r²SCAN", "program": "our DFT code", "energy_above_hull_meV_per_atom": 38, "magnetic_order": "none"}, "notes_on_the_results": {"notes": ["The band edges are HSE06's, by our DFT code, 4.7 eV apart. Aligned by the mean electrostatic potential, HSE06's valence-band top lies 0.70 eV below r²SCAN's, and its conduction-band bottom 0.61 eV above r²SCAN's, whose gap is 3.43 eV with the supercell's settings. These values leave out spin–orbit coupling, which hardly changes the ground state's gap. Unless it is said below, a deep level stays put while those edges move, so its depth changes by that edge's shift.", "The defect's levels aren't settled, since at a charge of −2 a run didn't finish or didn't settle.", "The study goes on without counting those runs of the defect, so none of the numbers below is settled. That leaves no calculated state at a charge of −2, though one there may be stable. It may lie far lower, so any formation energy below may be far too high, and any charge beyond those that were calculated is a guess. As the Fermi level rises through the gap, the defect's charge goes from +1 to 0. (+1/0) lies 0.63 eV above the valence-band top and 4.11 eV below the conduction-band bottom: its hole traps itself on a single O (one with 3 Hf neighbours). That comes from the closed shell's own orbital, counted from the band edge, which avoids the self-interaction that spreads such a carrier. This level moves with that edge, so HSE06's shift is no part of its depth. This study doesn't try the perfect crystal, which may trap a hole as deeply by itself.", "At a charge of 0, it has 7 O at 2.02 to 2.31 Å, where Ti had 7 O at 1.84 to 2.45 Å. At a charge of +1 the defect has the trapped hole. 68% of its orbital is on one O, with 6% on another O nearby. The first O's 3 bonds to Hf, of 2.05 to 2.13 Å, lengthen by between 0.10 and 0.13 Å.", "Formation energy, not settled: −0.70 eV with the Fermi level in mid-gap (−1.34 eV at the valence-band top and −0.70 eV at the conduction-band bottom), under the conditions of growth that favour the defect most, with chemical potentials, counted from the elements at 0 K, of −3.38 eV for Hf and −1.95 eV for Ti, in equilibrium with solid HfO₂ from the Materials Project. Where the energy is below zero, the defect would form until it had moved the Fermi level. These energies put the crystal 38 meV per atom above its competing phases of other formulas, so it is taken as level with them, which narrows the chemical potentials' range or fixes them.", "At a charge of +1 the defect can capture an electron from the conduction-band bottom, which frees 4.11 eV. Its luminescence isn't settled, since its levels aren't, so these numbers are only for information. The atoms then move, by 3.1 amu^½ Å in mass-weighted distance, and give 1.05 eV to phonons, so the emission peaks at 3.06 eV. Of that relaxation, 0.30 eV is the correction for the cell's size, mostly for the ions' polarisation beyond it. The motion and its forces are only those within the cell. By the forces that set off that motion, the phonons' mean energy is 50 meV, and so the Huang–Rhys factor is 21. That makes the band 0.54 eV wide at half its height in the cold, and 0.62 eV at 300 K. The two states' parabolas cross 2.2 eV up, which is the classical barrier to capture without light. Any error in HSE06's gap passes into these energies.", "At a charge of −2 at least one starting structure didn't settle, or rearranged the whole cell, and is left out. Where Hf has a partly filled d or f shell, its levels are less sure, since r²SCAN misplaces such a shell."]}, "run_times": {"this_property": ["Our DFT code, r²SCAN single point (24 atoms, 48 k-points): 14 s on 16 vCPUs (AMD EPYC).", "Our DFT code, HSE06 single point with band energies (24 atoms, 3×3×3 k-mesh, bands at 2 k-points): 3.2 min on 16 vCPUs (AMD EPYC).", "Our DFT code, r²SCAN single point with band energies (24 atoms, 4×4×4 k-mesh, bands at 4 k-points): 16 s on 16 vCPUs (AMD EPYC).", "Our DFT code, r²SCAN DFPT Γ-point phonons, permittivity and Born charges with their ground state (24 atoms, 48 k-points, further k-points of its own for the field's response): 3.3 min on 16 vCPUs (AMD EPYC).", "pydefect, finite-size charge corrections, 18 runs: 1 to 6 s each on 4 vCPUs (AMD EPYC), summing to 59 s.", "Its runs, timed or not, include those on the perfect crystal, and any on an element, but not those behind its hull of competing phases."]}}